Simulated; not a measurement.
{"formula": "ErPdSb", "space_group": "F-43m", "property": "the elastic constants, and the bulk, shear and Young's moduli", "method": {"name": "small strains, starting from the crystal as relaxed in revPBE", "program": "our DFT code", "run_in": "revPBE", "as_run": ["Our DFT code strained the relaxed crystal, in revPBE."], "in_general": "The cell is strained slightly along each independent direction, its atoms are relaxed, and the elastic constants are read from the stresses, in the ground state's own method and magnetic order. The moduli are Hill's means for a dense polycrystal at 0 K. They say how a perfect crystal gives at first, and nothing of when it yields or breaks. Our DFT code, VASP or ABINIT gives the forces and stresses, and our own scripts fit the constants to them. Outside our DFT code they also relax the atoms, and they correct VASP's stress for its cutoff.", "caveats": ["Our PAW files hold the 4f electrons of Er in the core, as those of a trivalent ion, so its 4f moments and levels are left out unless a method treats that shell by name."]}, "notes": ["Our DFT code strained the relaxed crystal, in revPBE."], "structure": {"cell": {"a": 6.605}, "sites": [["Er", "4a", 0, 0, 0], ["Pd", "4c", 0.25, 0.25, 0.25], ["Sb", "4b", 0.5, 0.5, 0.5]], "relaxed_in": "revPBE", "starting_structure": "a calculated one from the Materials Project"}, "values": {"bulk_modulus_in_GPa": 85, "shear_modulus_in_GPa": 43, "Young's_modulus_in_GPa": 109}, "notes_on_the_results": {"notes": ["Elastic constants in GPa (atoms relaxed under strains of about 1%): C₁₁ = 134, C₁₂ = 60.9, C₄₄ = 46.8.", "A polycrystal, by Hill's mean: bulk modulus 85.4 GPa, shear modulus 42.5 GPa, Young's modulus 109 GPa, Poisson's ratio 0.29."]}, "run_times": {"this_calculation": ["Our DFT code, revPBE relaxation in a fixed cell for the elastic constants, 2 runs (3 atoms, 16×16×16 k-mesh): 15 s (3 steps) and 26 s (4 steps) on 16 vCPUs (AMD EPYC)."]}}